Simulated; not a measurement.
{"formula": "SrLa4Si3O13", "space_group": "P6_3", "property": "effective masses", "method": {"name": "r²SCAN without spin–orbit coupling or phonons, as the bare bands' conductivity masses, averaged over each edge's carriers at 300 K", "program": "The DFT code and BoltzTraP2 26.3.1"}, "notes": ["A carrier's mass is the harmonic mean over directions.", "The distance to the next band is the least at one k-point, among the states within 0.1 eV of the edge.", "A density-of-states mass gives the effective density of states at 300 K, and can lie under the conductivity mass where a band isn't parabolic.", "The remaining notes are on the crystal's structure and ground state.", "The gap in r²SCAN is typically 20 to 30% too narrow, by our tests."], "caution": "Some of these results are doubtful; see the notes after them.", "structure": {"cell": {"a": 9.707, "c": 7.247}, "sites": [["Sr", "2b", "1/3", "2/3", -0.0014], ["La", "2b", "1/3", "2/3", 0.4984], ["La", "6c", 0.0127, 0.2449, 0.7509], ["Si", "6c", 0.03, 0.4003, 0.2489], ["O", "2a", 0, 0, 0.2582], ["O", "6c", 0.0886, 0.3383, 0.0719], ["O", "6c", 0.0898, 0.3449, 0.4314], ["O", "6c", 0.1228, 0.5939, 0.2538], ["O", "6c", 0.1618, 0.6784, 0.7435]], "relaxed_in": "r²SCAN", "starting_structure": "a calculated one from the Materials Project"}, "values": {"electron_mass_mₑ": 20, "electron_masses_by_direction_mₑ": {"in the ab plane": 19, "along c": 22}, "electron_density_of_states_mass_mₑ": 6.3, "effective_density_of_conduction_states_at_300_K_per_cm3": 4e+20, "conduction_bottom_at": "Γ", "distance_to_the_next_conduction_band_eV": 0.0, "hole_mass_mₑ": 2.6, "hole_masses_by_direction_mₑ": {"in the ab plane": 25, "along c": 0.93}, "hole_density_of_states_mass_mₑ": 4.0, "effective_density_of_valence_states_at_300_K_per_cm3": 2e+20, "valence_top_at": "Γ", "distance_to_the_next_valence_band_eV": 0.2}, "ground_state": {"method": "r²SCAN", "program": "dft", "energy_above_hull_meV_per_atom": 0, "magnetic_order": "none"}, "notes_on_the_results": {"on_the_method": {"known_error": "We have no test on bands as narrow as its electrons', whose masses depend strongly on the functional, and whose real carriers often hop as small polarons, while in our tests the holes' masses of nine semiconductors were 13% off HSE06's."}}, "run_times": {"this_property": ["r²SCAN single point with band energies, 5 runs (42 atoms, 36 k-points): from 23 s (bands at 20 k-points) to 3.0 min (bands at 320 k-points) on 16 vCPUs (AMD EPYC), summing to 8.3 min.", "BoltzTraP2, band interpolation and Boltzmann transport (42 atoms, 36 bands, 247 irreducible k-points): 8 s on 4 vCPUs (AMD EPYC).", "Together these used 2.2 vCPU-hours."]}}